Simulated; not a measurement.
{"material": "P6₄22 TaSi₂(0001) on Pm-3m Ni₃Ge(111)", "family": "joints between two conductors", "design": {"substrate": "Ni3Ge", "film": "TaSi2", "fit": 1}, "method": "One abrupt interface between two stoichiometric slabs in vacuum, at 0 K, with the film strained to the substrate. Indices are on the axes of each space group's standard setting. Each crystal was relaxed beforehand in r²SCAN+rVV10 in VASP. The learned potential PET-MAD ranked its faces and endings, and with D3 chose the arrangement, and but for magnetic metals and some other magnets set the film's thinning and inner displacements and each slab's far face, which DFT holds as they are. r²SCAN+rVV10 in our DFT code (PAW, 480 eV, dipole correction) relaxed up to 6 Å on each side of the interface, and the same atoms of each slab alone, for up to three pairs of endings. The values are those of the pair with the highest work of separation less the cost of its two cuts, which is the potential's less what the bare slabs gain in DFT.", "check_against_measurements": {"summary": "The works were compared with published values for 30 pairs. The 6 pairs of solid elements, whose values rest on estimated surface energies, were 0.27 J/m² off (root mean square), but the 24 of a metal on a carbide, nitride or boride, mostly measured as liquid drops and then raised by 28% (the median by which the solid metals' calculated surface energies exceed their liquids' measured surface tensions), were 1.3 J/m² too high on average, and their differences hardly beat predicting none (1.15 against 1.26 J/m²). The work functions of 41 faces, nearly all of elements, were 0.31 eV off, and 0.11 eV too low on average. Works between other compounds, and the distance, are unchecked. About a fifth of the library was added after this comparison: most of its magnets, ordered alloys and semimetals, every crystal of over 24 atoms, and those with Pr, Nd or a noble gas.", "properties": {"work of separation": {"bar": "missed, with an error in a change of 1.18 J/m², against a bar of 0.45 and 1.44 for predicting no change", "least_change_taken_as_resolved": "1.45 J/m²"}, "contact potential": {"bar": "missed, with an error in a change of 0.41 eV, against a bar of 0.30 and 0.82 for predicting no change", "least_change_taken_as_resolved": "0.45 eV"}}}, "warnings": ["Nothing tests how far the two crystals would react in time, or whether this interface could be grown. Other faces, endings or oxygen contents can give very different values."], "substrate": {"formula": "Ni3Ge", "space_group": "Pm-3m", "lattice_lengths_A": [3.523, 3.523, 3.523], "face": "(111)", "cells_in_the_ending": 1, "outer_planes_before_relaxing": "Ni₃Ge, Ni₃Ge at 2.0 Å", "on_the_relaxed_bare_face": "each element's outermost atom lies at a depth of 0.0 Å for Ge and 0.1 Å for Ni", "bare_work_function_eV": 5.05}, "film": {"formula": "TaSi2", "space_group": "P6_422", "lattice_lengths_A": [4.767, 4.767, 6.553], "face": "(0001)", "cells_in_the_ending": 1, "outer_planes_before_relaxing": "TaSi₂, TaSi₂ at 2.2 Å", "on_the_relaxed_bare_face": "each element's outermost atom lies at a depth of 0.0 Å for Si and 0.2 Å for Ta", "note": "The lattice lengths are the unstrained crystal's, and the bare levels the strained film's.", "bare_work_function_eV": 4.35}, "fit": "1 cell of TaSi₂(0001) on 1 of Ni₃Ge(111), with [2-1-10] along [10-1], in 21.5 Å² and 42 atoms; the film is strained by +4.5% and +4.5% in the plane and −1.6% along its normal", "values": {"work_of_separation_J_per_m2": 4.85, "shortest_distance_across_A": 2.29, "contact_potential_eV": -0.71}, "standard_errors": {}, "definitions": {"work_of_separation_J_per_m2": "The energy to part the interface into two relaxed slabs, with the film still strained.", "shortest_distance_across_A": "The shortest distance between an atom of the substrate and one of the film.", "contact_potential_eV": "The film's work function less the substrate's, on the bare faces that join."}, "search": ["the learned potential PET-MAD, with D3's dispersion, relaxed 32 placings, and has a work of separation of 4.93 J/m² for this one", "Ni₃Ge ends, before relaxing and in one cell of its face, in Ni₃Ge, Ni₃Ge at 2.0 Å", "TaSi₂ ends, before relaxing and in one cell of its face, in TaSi₂, TaSi₂ at 2.2 Å", "TaSi₂ is chiral, and the search may have laid it in either hand"], "other_endings": [], "bonding": "shortest distance across 2.29 Å (Si–Ni, the film's atom first); contacts within 1.17 times their covalent radii and 0.7 Å of both atoms' shortest: Si–Ni 27.9 per nm² at 2.29–2.42 Å, Ta–Ge 4.7 per nm² at 2.48 Å", "structure": {"cell_A": [[4.982, 0.0, 0.0], [-2.491, 4.315, 0.0], [0.0, 0.0, 36.0]], "symbols": "Ni Ni Ni Ge Ni Ni Ni Ge Ni Ni Ni Ge Ni Ni Ni Ge Ni Ni Ni Ge Ni Ni Ni Ge Ta Si Si Ta Si Si Ta Si Si Ta Si Si Ta Si Si Ta Si Si", "substrate_atoms": 24, "positions_from_the_learned_potential_A": [[-1.24, 3.6, 6.62], [0.0, 1.45, 6.61], [1.25, 3.6, 6.61], [2.49, 1.44, 6.5], [3.72, 0.72, 8.6], [2.49, 2.87, 8.6], [1.25, 0.73, 8.6], [0.0, 2.88, 8.59], [1.25, 2.16, 10.62], [2.49, 0.0, 10.62], [3.74, 2.16, 10.62], [0.0, 0.0, 10.63], [-1.24, 3.59, 12.66], [0.01, 1.44, 12.66], [1.24, 3.6, 12.65], [2.49, 1.44, 12.6], [3.7, 0.73, 14.65], [2.48, 2.84, 14.65], [1.28, 0.73, 14.67], [0.0, 2.88, 14.76], [1.27, 2.16, 16.96], [2.5, 0.02, 16.99], [-1.24, 2.16, 16.85], [4.98, 0.0, 16.41], [1.26, 2.17, 29.37], [-1.26, 3.7, 29.49], [3.79, 0.64, 29.5], [-1.22, 2.17, 27.35], [1.33, 0.69, 27.34], [1.21, 3.64, 27.34], [0.02, 0.01, 25.21], [2.52, 1.39, 25.2], [0.02, 2.95, 25.2], [1.27, 2.17, 23.06], [-1.17, 3.64, 23.07], [3.71, 0.7, 23.07], [-1.23, 2.17, 20.93], [1.34, 0.7, 20.93], [1.18, 3.64, 20.93], [0.02, 0.02, 18.89], [2.48, 1.46, 18.77], [0.03, 2.88, 18.75]], "relaxed_positions_A": [[-1.24, 3.6, 6.62], [0.0, 1.45, 6.61], [1.25, 3.6, 6.61], [2.49, 1.44, 6.5], [3.72, 0.72, 8.6], [2.49, 2.87, 8.6], [1.25, 0.73, 8.6], [0.0, 2.88, 8.59], [1.25, 2.16, 10.62], [2.49, 0.0, 10.62], [3.74, 2.16, 10.62], [0.0, 0.0, 10.63], [-1.24, 3.6, 12.68], [-0.0, 1.44, 12.68], [1.23, 3.59, 12.67], [2.49, 1.44, 12.58], [3.68, 0.74, 14.66], [2.48, 2.83, 14.66], [1.28, 0.74, 14.68], [-0.0, 2.88, 14.78], [1.28, 2.15, 16.96], [2.5, 0.03, 17.04], [-1.24, 2.16, 16.85], [4.98, -0.0, 16.41], [1.27, 2.17, 29.43], [-1.25, 3.7, 29.55], [3.81, 0.65, 29.55], [-1.21, 2.17, 27.41], [1.34, 0.7, 27.39], [1.22, 3.65, 27.39], [0.03, 0.02, 25.26], [2.53, 1.4, 25.26], [0.03, 2.95, 25.26], [1.28, 2.18, 23.1], [-1.14, 3.66, 23.11], [3.7, 0.68, 23.11], [-1.21, 2.18, 20.96], [1.38, 0.68, 20.96], [1.17, 3.67, 20.95], [0.03, 0.02, 18.89], [2.49, 1.5, 18.81], [0.04, 2.85, 18.77]], "largest_force_eV_per_A": 0.014}, "run_times": ["structure search with the learned potential PET-MAD and D3 (42 atoms): 100 s on 16 vCPUs (AMD EPYC).", "r²SCAN+rVV10 relaxation of a slab in our DFT code, 3 runs (18 to 42 atoms): 21 to 62 s each on 16 vCPUs (AMD EPYC).", "r²SCAN+rVV10 single point of a slab in our DFT code, 3 runs (18 to 42 atoms): 9 to 131 s each on 16 vCPUs (AMD EPYC, Intel Xeon)."]}